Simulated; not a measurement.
{"formula": "FeO3", "space_group": "C2/m", "property": "Bader charges", "method": {"name": "r²SCAN+U+rVV10 (U = 2.5 eV on Fe), with Bader's analysis of the density", "program": "our DFT code", "known_error": "In our tests on over 100 crystals, our DFT code's and VASP's mean charges of an element differed by 0.01 e in the median, and by about 0.3 e at most, in perchlorates, where our DFT code's match a calculation with all the electrons."}, "notes": ["Sites are numbered by element in the order of the structure's list, and are given only where an element's atoms differ by 0.05 e or more.", "A Bader charge is not an oxidation state: in a salt it's usually smaller, and in an alloy it also counts how the atoms share the space.", "Our own script averages the atoms' charges, and gives any maximum of the density on a bond between two like atoms of a non-metal or metalloid to those atoms.", "The remaining notes are on the crystal's structure and ground state.", "In our tests on oxides, the gap in r²SCAN with a U missed measured ones by 0.5 eV on average, and was about as often too wide as too narrow.", "r²SCAN+U+rVV10 can choose the wrong magnetic order, or give one to a crystal that really has none."], "caution": "The crystal's structure or ground state is in some doubt; see the notes after the results.", "values": {"mean_charges_e": {"Fe": 1.91, "O": -0.64}, "charges_of_unlike_sites_e": {"O1": -0.01, "O2": -1.0, "O3": -0.89}, "mean_basin_volumes_Å3": {"Fe": 7.6, "O": 14.1}}, "structure": {"cell": {"a": 15.764, "b": 2.748, "c": 5.371, "beta": 107.44}, "sites": [["Fe", "4i", 0.1883, 0, 0.2762], ["O", "4i", 0.0161, 0, 0.117], ["O", "4i", 0.3202, 0, 0.4945], ["O", "4i", 0.3244, 0, 0.9471]], "relaxed_in": "r²SCAN+U+rVV10 (U = 2.5 eV on Fe)", "starting_structure": "a calculated one from the Alexandria database"}, "ground_state": {"method": "r²SCAN+U+rVV10", "program": "our DFT code", "energy_above_hull_meV_per_atom": 282, "magnetic_order": "antiferromagnetic"}, "notes_on_the_results": {"notes": ["The basins leave out 10% of the cell, where the density is under 0.001 electrons per bohr³.", "The remaining notes are on the crystal's structure and ground state.", "The crystal holds O₂ or O₃ units that are hardly reduced. They gain from oxygen's fitted energy without having reacted, so it looks more stable than it is.", "In its magnetic order, a distortion strains the crystal by up to 0.4% and shifts atoms by up to 0.01 Å, which is averaged out in the structure that is given."]}, "run_times": {"this_property": ["Our DFT code, r²SCAN+U+rVV10 single point with Bader charges (16 atoms, 240 k-points, spin-polarised): 77 s on 16 vCPUs (Intel Xeon)."]}}